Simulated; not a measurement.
{"material": "amorphous Si₅₄B₂₁Al₁₆Y₉ oxynitride with 47% N", "nominal_atomic_percent": {"Al": 6.58, "B": 8.63, "N": 27.68, "O": 31.22, "Si": 22.19, "Y": 3.7}, "how_its_cells_were_made": "The learned potential PET-MAD-S 1.6 cooled 6 melts of about 101 atoms (starting temperature 3900 to 4300 K) at 110 to 120 K/ps, with its pressure corrected to DFT's, to 45% of their starting temperature, and then to 300 K in a few ps. VASP, in r²SCAN+rVV10 without spin, then relaxed each glass's atoms and volume at 0 K. Springs kept the hot anions from pairing. So fast a quench leaves more disorder than a real glass has, and the composition may really crystallise or unmix.", "cell": "Number 3 of 6. One cell's values scatter about the glass's.", "atoms_in_the_cell": {"Al": 7, "B": 9, "N": 28, "O": 32, "Si": 22, "Y": 4}, "structure": {"method": "A learned potential's quench, last relaxed in r²SCAN+rVV10 by our DFT code.", "cubic_cell_side_angstrom": 10.669, "positions_angstrom": {"Al": [[1.13, 4.08, 3.94], [9.32, 8.71, 6.68], [6.3, 9.98, 6.79], [9.84, 3.64, 1.54], [3.17, 2.34, 4.44], [3.31, 2.88, 1.3], [3.36, 5.01, 9.26]], "B": [[4.4, 6.63, 0.76], [1.39, 6.78, 10.26], [2.19, 1.15, 0.41], [7.13, 10.56, 9.58], [7.49, 1.8, 6.18], [3.36, 0.17, 2.65], [8.09, 10.02, 0.99], [9.74, 7.7, 3.95], [5.32, 4.32, 0.44]], "N": [[3.61, 7.76, 7.67], [4.69, 6.73, 5.24], [7.91, 4.96, 8.9], [9.36, 5.22, 0.73], [2.81, 3.52, 3.02], [5.01, 2.89, 0.25], [6.29, 1.07, 6.45], [8.91, 8.86, 3.57], [7.55, 2.62, 4.98], [4.61, 2.88, 5.54], [10.04, 10.19, 7.42], [4.85, 6.95, 2.11], [4.18, 5.17, 0.52], [2.39, 8.41, 5.12], [5.06, 5.7, 8.65], [10.15, 7.59, 5.34], [9.53, 10.27, 1.27], [4.11, 7.64, 10.43], [2.76, 3.77, 8.02], [2.31, 2.38, 10.39], [3.06, 0.95, 1.49], [3.02, 0.54, 4.0], [5.94, 3.15, 8.15], [4.16, 1.41, 8.38], [3.74, 9.47, 2.4], [1.31, 1.72, 7.7], [1.04, 7.03, 0.95], [7.7, 9.52, 10.33]], "O": [[7.67, 9.16, 5.92], [6.87, 5.3, 6.57], [0.99, 0.1, 5.53], [7.54, 7.01, 10.52], [0.77, 9.76, 3.2], [1.43, 8.03, 9.53], [6.18, 8.25, 8.51], [7.16, 10.56, 1.78], [1.85, 3.15, 5.41], [10.43, 2.16, 0.95], [1.1, 7.15, 7.12], [8.46, 2.99, 2.49], [7.39, 6.91, 4.65], [9.39, 0.88, 3.79], [8.73, 7.75, 8.12], [1.95, 9.77, 7.78], [5.5, 2.38, 3.08], [10.05, 6.79, 3.02], [10.2, 3.38, 4.34], [9.39, 1.05, 9.56], [0.13, 4.27, 7.07], [6.45, 1.0, 9.99], [7.51, 10.45, 8.22], [1.17, 0.18, 0.02], [6.69, 4.58, 0.63], [0.46, 4.61, 2.31], [6.14, 9.0, 3.64], [5.95, 4.72, 4.15], [1.79, 5.69, 9.62], [1.6, 5.81, 4.62], [4.89, 9.36, 6.06], [8.61, 1.81, 7.01]], "Si": [[1.17, 7.17, 5.45], [5.35, 2.16, 9.42], [6.38, 4.8, 8.14], [3.96, 8.06, 5.99], [7.47, 8.52, 4.38], [1.91, 10.01, 4.46], [2.63, 2.22, 8.74], [4.76, 7.36, 8.88], [9.83, 10.19, 2.99], [2.02, 8.17, 8.02], [10.29, 0.75, 0.25], [8.99, 0.63, 8.05], [7.63, 8.09, 9.34], [5.93, 3.06, 4.47], [4.96, 8.48, 2.69], [8.96, 2.47, 3.98], [6.17, 5.97, 5.23], [0.93, 0.18, 7.14], [7.93, 5.41, 10.53], [10.56, 6.05, 1.66], [1.44, 3.35, 7.0], [5.08, 2.14, 6.99]], "Y": [[2.29, 8.95, 0.79], [3.76, 5.53, 3.47], [6.75, 1.96, 1.5], [9.23, 5.56, 7.24]]}}, "density": {"method": "The volume that VASP's r²SCAN+rVV10 gave after the learned potential's quench.", "known_error": "It was 4% from the measured density (root mean square) in 45 oxide glasses and dense films.", "g_per_cm3": 2.96}, "thermal_conductivity": {"method": "Calculated by the harmonic theory of Allen and Feldman, in r²SCAN+rVV10 without spin, by our plane-wave PAW DFT code. That relaxed the cell's atoms again at its volume, to 0.003 eV/Å, and found its force constants by perturbation theory, at 500 eV and Γ. They were interpolated to 4×4×4 wavevectors, with the long-ranged forces of the Born charges. A mode's diffusivity sums its couplings to the others by the heat flux, and we gave that sum's delta function a Gaussian's standard deviation of 1.7 meV, which is four spacings of the lower half of the modes. The modes have Bose–Einstein statistics, and the structure is frozen at every temperature. Anharmonicity, the long free paths of sound waves, any electrons' heat and a film's interfaces are left out.", "known_error": "It usually reads low, and it failed its check on films. For about 55 bulk oxide glasses at room temperature, it gave a median 0.8 of the measured value, and 0.65 to 1.1 for eight in ten. About a quarter of those were measured as diffusivities, which we multiplied by our own heat capacities. For 19 oxide and nitride films the median was 0.8 too, but that range was 0.5 to 1.6, and it predicted the changes between one laboratory's films no better than assuming none. In–Zn and In–Ga–Zn oxides read 0.45 to 0.75, and no oxide of Hf or Zr could be checked. Other temperatures are nearly unchecked, and the cold values can be much lower still, as Si₃N₄'s was at 100 K.", "at_300_k_w_per_m_k": 1.04, "along_x_y_and_z_at_300_k_w_per_m_k": [0.999, 1.07, 1.05], "by_temperature_w_per_m_k": {"100 K": 0.443, "150 K": 0.663, "200 K": 0.826, "250 K": 0.948, "300 K": 1.04, "400 K": 1.16, "500 K": 1.24, "600 K": 1.29}}, "dielectric_response": {"method": "Perturbation theory in r²SCAN+rVV10 by our DFT code, on a shifted 2×2×2 mesh, with the ions' part from the harmonic modes at Γ. One soft mode can dominate that part in a cell.", "known_error": "These weren't themselves checked against measurements. In 356 oxide cells both constants were a median 2% above those of a method in VASP, whose static constant erred by about 25% against measured oxides. That one was 1.6 to 1.8 times too high for five of nine films with much La or Zr, and only 0.4 to 0.6 of the four highest measured constants, those of Nb₂O₅, SrTa₂O₆, LaLuO₃ and a bismuth borate.", "electronic_dielectric_constant": 3.27, "static_dielectric_constant": 7.8, "mean_born_charges_e": {"Al": 2.87, "B": 2.05, "N": -2.24, "O": -1.94, "Si": 3.27, "Y": 3.58}}, "run_times": ["r²SCAN+rVV10 relaxation, perturbation theory with a field and Allen–Feldman sums in our DFT code (102 atoms): 383 s on 16 vCPUs (AMD EPYC)."]}